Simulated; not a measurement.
{"material": "amorphous Sn₅₁Ga₃₉Zn₁₀ oxide", "nominal_atomic_percent": {"Ga": 14.42, "O": 63.03, "Sn": 18.85, "Zn": 3.7}, "how_its_cells_were_made": "The learned potential PET-MAD-S 1.6 cooled 6 melts of about 98 atoms (starting temperature 3000 to 3500 K) at 66 to 230 K/ps, with its pressure corrected to DFT's, to 45% of their starting temperature, and then to 300 K in a few ps. VASP, in r²SCAN+rVV10 without spin, then relaxed each glass's atoms and volume at 0 K. Springs kept the hot anions from pairing. So fast a quench leaves more disorder than a real glass has, and the composition may really crystallise or unmix.", "cell": "Number 1 of 6. One cell's values scatter about the glass's.", "atoms_in_the_cell": {"Ga": 14, "O": 63, "Sn": 19, "Zn": 4}, "structure": {"method": "A learned potential's quench, last relaxed in r²SCAN+rVV10 by our DFT code.", "cubic_cell_side_angstrom": 10.769, "positions_angstrom": {"Ga": [[9.88, 7.08, 7.44], [8.36, 9.84, 6.74], [5.59, 3.48, 1.84], [7.81, 1.66, 5.33], [10.44, 9.69, 9.33], [7.41, 7.0, 5.36], [5.68, 6.39, 1.84], [2.9, 4.42, 0.14], [2.53, 3.54, 3.35], [5.65, 8.41, 7.51], [7.78, 7.52, 10.3], [1.2, 2.62, 6.07], [6.45, 5.37, 8.07], [2.15, 0.35, 3.98]], "O": [[3.77, 10.6, 4.97], [5.12, 6.66, 8.06], [9.65, 10.57, 7.79], [7.27, 10.43, 0.88], [10.55, 7.77, 8.96], [2.39, 0.56, 0.1], [4.07, 9.48, 7.61], [5.99, 1.38, 5.36], [5.73, 9.81, 3.36], [3.16, 7.73, 5.58], [7.66, 5.82, 9.48], [8.52, 9.09, 9.67], [9.03, 1.19, 2.85], [0.83, 0.12, 2.24], [9.74, 6.13, 4.62], [2.82, 4.8, 1.91], [4.71, 5.87, 0.25], [6.79, 7.63, 1.09], [7.2, 3.41, 0.52], [5.09, 0.77, 9.83], [8.49, 8.0, 6.64], [3.78, 9.3, 10.55], [3.43, 0.37, 2.44], [10.45, 0.71, 10.06], [1.65, 2.96, 10.41], [3.24, 4.29, 9.05], [6.02, 8.46, 9.44], [9.3, 6.64, 0.46], [0.65, 7.42, 6.37], [8.5, 10.67, 5.1], [2.54, 7.41, 0.79], [4.26, 2.85, 3.19], [9.23, 4.82, 2.14], [9.23, 8.86, 2.66], [4.44, 7.07, 3.06], [7.28, 5.51, 6.42], [0.6, 2.21, 7.75], [10.68, 3.55, 5.02], [2.52, 7.27, 8.83], [6.15, 1.67, 2.08], [7.84, 1.33, 9.66], [0.94, 2.83, 2.51], [0.59, 9.12, 0.2], [8.15, 3.19, 4.37], [9.78, 3.66, 9.32], [6.25, 4.91, 2.61], [3.63, 1.5, 7.85], [9.64, 2.65, 0.98], [0.49, 6.85, 2.16], [6.67, 10.18, 7.54], [2.31, 2.11, 4.73], [8.52, 2.35, 6.89], [2.49, 8.76, 3.13], [1.1, 5.34, 10.26], [5.95, 8.16, 5.69], [4.39, 3.07, 0.36], [0.66, 10.6, 4.92], [1.51, 9.9, 8.27], [2.06, 5.27, 4.2], [1.77, 4.31, 6.8], [7.49, 7.17, 3.56], [6.14, 3.6, 8.19], [10.09, 5.27, 7.21]], "Sn": [[6.87, 10.32, 9.66], [9.78, 3.18, 3.18], [0.63, 5.51, 5.57], [0.57, 7.14, 0.01], [4.18, 7.38, 9.89], [4.4, 8.64, 4.36], [2.45, 6.65, 2.71], [0.7, 1.65, 0.77], [2.24, 8.33, 7.19], [7.92, 1.54, 1.0], [8.77, 4.56, 0.08], [9.5, 1.73, 8.52], [4.63, 2.82, 9.06], [1.06, 4.03, 8.72], [3.19, 10.67, 9.09], [2.29, 9.55, 1.26], [9.33, 6.76, 2.77], [10.0, 10.38, 3.61], [5.04, 0.97, 3.65]], "Zn": [[7.22, 9.07, 2.37], [8.69, 4.19, 6.12], [4.25, 1.16, 0.85], [4.84, 0.46, 6.63]]}}, "density": {"method": "The volume that VASP's r²SCAN+rVV10 gave after the learned potential's quench.", "known_error": "It was 4% from the measured density (root mean square) in 45 oxide glasses and dense films.", "g_per_cm3": 5.98}, "thermal_conductivity": {"method": "Calculated by the harmonic theory of Allen and Feldman, in r²SCAN+rVV10 without spin, by our plane-wave PAW DFT code. That relaxed the cell's atoms again at its volume, to 0.003 eV/Å, and found its force constants by perturbation theory, at 500 eV and Γ. They were interpolated to 4×4×4 wavevectors, with the long-ranged forces of the Born charges. A mode's diffusivity sums its couplings to the others by the heat flux, and we gave that sum's delta function a Gaussian's standard deviation of 1.1 meV, which is four spacings of the lower half of the modes. The modes have Bose–Einstein statistics, and the structure is frozen at every temperature. Anharmonicity, the long free paths of sound waves, any electrons' heat and a film's interfaces are left out.", "known_error": "It usually reads low, and it failed its check on films. For about 55 bulk oxide glasses at room temperature, it gave a median 0.8 of the measured value, and 0.65 to 1.1 for eight in ten. About a quarter of those were measured as diffusivities, which we multiplied by our own heat capacities. For 19 oxide and nitride films the median was 0.8 too, but that range was 0.5 to 1.6, and it predicted the changes between one laboratory's films no better than assuming none. In–Zn and In–Ga–Zn oxides read 0.45 to 0.75, and no oxide of Hf or Zr could be checked. Other temperatures are nearly unchecked, and the cold values can be much lower still, as Si₃N₄'s was at 100 K.", "at_300_k_w_per_m_k": 0.795, "along_x_y_and_z_at_300_k_w_per_m_k": [0.723, 0.847, 0.815], "by_temperature_w_per_m_k": {"100 K": 0.429, "150 K": 0.574, "200 K": 0.675, "250 K": 0.745, "300 K": 0.795, "400 K": 0.856, "500 K": 0.889, "600 K": 0.909}}, "dielectric_response": {"method": "Perturbation theory in r²SCAN+rVV10 by our DFT code, on a shifted 2×2×2 mesh, with the ions' part from the harmonic modes at Γ. One soft mode can dominate that part in a cell.", "known_error": "These weren't themselves checked against measurements. In 356 oxide cells both constants were a median 2% above those of a method in VASP, whose static constant erred by about 25% against measured oxides. That one was 1.6 to 1.8 times too high for five of nine films with much La or Zr, and only 0.4 to 0.6 of the four highest measured constants, those of Nb₂O₅, SrTa₂O₆, LaLuO₃ and a bismuth borate.", "electronic_dielectric_constant": 3.99, "static_dielectric_constant": 13.4, "mean_born_charges_e": {"Ga": 3.02, "O": -2.02, "Sn": 4.01, "Zn": 2.25}}, "notes_on_the_results": {"remarks": ["1 of the 6 melts showed Bragg peaks at first, and ended amorphous only when cooled again, faster."]}, "run_times": ["r²SCAN+rVV10 relaxation, perturbation theory with a field and Allen–Feldman sums in our DFT code (100 atoms): 697 s on 16 vCPUs (AMD EPYC)."]}